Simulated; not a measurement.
{"formula": "Bi2ZnB2O7", "space_group": "Pba2", "property": "an insulator's gap by GW with its levels iterated, and r²SCAN's screening held", "method": {"name": "evGW₀, starting from the crystal as relaxed in r²SCAN", "program": "VASP 6.6.1; our DFT code", "as_run": ["evGW₀, by VASP on top of our DFT code's G₀W₀, on the structure that r²SCAN relaxed in our DFT code, without spin–orbit coupling or phonons. The levels in G are iterated, while the orbitals and the screening stay r²SCAN's. G₀W₀'s gap includes the effect of the self-energy's off-diagonal terms."], "by_quantity": ["band gap, least direct gap: evGW₀"], "in_general": "The quasiparticle levels are put back into the Green's function until they reproduce themselves, while the orbitals and the screening stay r²SCAN's. That suits s and p semiconductors, and fails where r²SCAN's bands are poor. Spin–orbit coupling and phonons are left out. On nine simple solids it missed measured gaps, with phonons' effect removed, by 0.1 eV on average and 0.4 at worst. Those tests extrapolated the basis, where this calculation takes our DFT code's correction for it, and their errors needn't hold where compact d or f levels form a band edge. None of these tests had the self-energy's off-diagonal terms. Our DFT code calculates the first step and VASP the further cycles. Our own scripts extrapolate the first step in k-points, apply our DFT code's correction for the incomplete basis and the effect of its off-diagonal terms, add the cycles' change, and interpolate onto denser bands."}, "caution": "Some of these results are doubtful; see the notes after them.", "values": {"band_gap_by_evGW₀_in_eV": 4.54, "least_direct_gap_by_evGW₀_in_eV": 4.73}, "structure": {"cell": {"a": 10.831, "b": 11.009, "c": 4.903}, "sites": [["Bi", "4c", 0.0155, 0.1873, 0.0023], ["Bi", "4c", 0.1801, 0.5326, 0], ["Zn", "4c", 0.2411, 0.2597, 0.5111], ["B", "4c", 0.015, 0.6271, 0.4575], ["B", "4c", 0.1159, 0.9802, 0.4974], ["O", "2a", 0, 0, 0.622], ["O", "2b", 0, 0.5, 0.3675], ["O", "4c", 0.0212, 0.6411, 0.7533], ["O", "4c", 0.0861, 0.2981, 0.3336], ["O", "4c", 0.1306, 0.672, 0.3158], ["O", "4c", 0.1346, 0.0234, 0.2424], ["O", "4c", 0.198, 0.9158, 0.6453], ["O", "4c", 0.2, 0.175, 0.8443]], "relaxed_in": "r²SCAN", "starting_structure": "a measured one from the Crystallography Open Database"}, "notes_on_the_results": {"notes": ["evGW₀, by VASP on top of our DFT code's G₀W₀, on the structure that r²SCAN relaxed in our DFT code, without spin–orbit coupling or phonons. The levels in G are iterated, while the orbitals and the screening stay r²SCAN's. G₀W₀'s gap includes the effect of the self-energy's off-diagonal terms.", "Band gap by evGW₀: 4.54 eV, indirect, from Γ to the zone-boundary point k = (0, 0, 0.5). The least direct gap is 4.73 eV, at the zone-boundary point k = (0, 0, 0.5). Here k is in the reciprocal axes of the conventional cell.", "Between the two edge states r²SCAN gives a gap of 2.96 eV, one step of GW from it gives 4.35 and evGW₀ gives 4.54.", "One step keeps only the share Z of the correction, 0.78 at the top and 0.84 at the bottom.", "Convergence: the first step is our DFT code's, extrapolated in its k-mesh, and with that program's own correction for its incomplete basis, which VASP's cycles lack. The first step also has the self-energy's off-diagonal terms, which let the bands mix and change its gap by −0.01 eV. The cycles lack those too. What the cycles add to it is VASP's, on 4 k-points with the screening cut off at 100 eV. The numerical error is about ±0.28 eV, its largest part from the first step. That error's share from the basis isn't measured for this crystal, but is taken as 40% of G₀W₀'s correction for it, and at least 0.25 eV, with more for the cycles.", "The compact d levels of Zn converge very slowly with the basis in GW, so where they form a band edge, the gap rests on our DFT code's correction for that basis, and may be off by a few tenths of an eV. But its accuracy isn't established for Zn, where the error may be larger. Spin–orbit coupling on Bi can narrow the gap by tenths of an eV or more where its p or d states form a band edge, above all a degenerate one. Where r²SCAN mixes Zn's filled 3d levels into the valence top, the off-diagonal terms can undo part of that and raise the top, though no second code has checked by how much. The weights Z, the gaps between the same states and any remark on the bands' order are for the states before they mix.", "The self-energy's off-diagonal terms, which G₀W₀ usually leaves out, are included here. They change its band gap by −0.01 eV, and that figure may be off by an amount that isn't measured for this crystal."], "on_the_method": {"caveats": ["The compact d levels of Zn converge very slowly with the basis in GW, so where they form a band edge, the gap rests on our DFT code's correction for that basis, and may be off by a few tenths of an eV. But its accuracy isn't established for Zn, where the error may be larger.", "The self-energy's off-diagonal terms, which G₀W₀ usually leaves out, are included here. They change its band gap by −0.01 eV, and that figure may be off by an amount that isn't measured for this crystal.", "The numerical error is about ±0.28 eV, its largest part from the first step. That error's share from the basis isn't measured for this crystal, but is taken as 40% of G₀W₀'s correction for it, and at least 0.25 eV, with more for the cycles."], "uncertainty_of_the_calculation": {"band gap": "0.28 eV"}}}, "run_times": {"this_calculation": ["Our DFT code, G₀W₀@r²SCAN quasiparticle energies with their ground state, 2 runs (48 atoms, 1,507 bands, 100 eV screening cutoff): 5.8 min (4 k-points) and 46 min (8 k-points) on 16 vCPUs.", "Our DFT code, G₀W₀@r²SCAN quasiparticle energies without the basis correction, with their ground state (48 atoms, 8 k-points, 1,507 bands, 100 eV screening cutoff): 90 s on 16 vCPUs (Intel Xeon).", "Our DFT code, G₀W₀@r²SCAN quasiparticle energies with the basis correction, with their ground state (48 atoms, 8 k-points, 937 bands, 101 eV screening cutoff): 2.0 min on 16 vCPUs (Intel Xeon).", "Our DFT code, G₀W₀@r²SCAN quasiparticle energies with the basis correction and off-diagonal terms, with their ground state (48 atoms, 8 k-points, 937 bands, 101 eV screening cutoff): 2.1 min on 16 vCPUs (Intel Xeon).", "Our DFT code, r²SCAN single point with band energies (48 atoms, 16 k-points, bands at 3 k-points): 50 s on 4 vCPUs (AMD EPYC)."]}}